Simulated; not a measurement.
{"formula": "Ba3V2O8", "space_group": "R-3m", "property": "the gap and the moments in a hybrid functional", "method": {"name": "a hybrid functional, starting from the crystal as relaxed in r²SCAN", "program": "dft", "settings": {"hybrid": "PBE0"}, "run_in": "PBE0", "as_run": ["The DFT code calculated the crystal as relaxed in r²SCAN, with no atom moved, in PBE0, which has 25% exact exchange at every range, with the rest of exchange and correlation from PBE."], "in_general": "Bands and any moments are made self-consistent in the hybrid from the ground state's magnetic order, with atoms held and without spin–orbit coupling. The less a crystal screens, the more exact exchange it needs. In our tests against 125 nonmagnetic solids' measured gaps, HSE06 was mostly nearer where PBE0 gave under 5 eV, which averaged 0.5 too wide. PBE0 was nearer above. Beyond 6.5 eV both fell short. The DFT code gives the levels and the moments, and our own scripts find the band edges among them."}, "notes": ["The DFT code calculated the crystal as relaxed in r²SCAN, with no atom moved, in PBE0, which has 25% exact exchange at every range, with the rest of exchange and correlation from PBE."], "structure": {"cell": {"a": 5.79, "c": 21.344}, "sites": [["Ba", "3a", 0, 0, 0], ["Ba", "6c", 0, 0, 0.2051], ["V", "6c", 0, 0, 0.4072], ["O", "6c", 0, 0, 0.3276], ["O", "18h", 0.161, 0.839, 0.5657]], "relaxed_in": "r²SCAN", "starting_structure": "a measured one from the Crystallography Open Database"}, "values": {"band_gap_by_PBE0_in_eV": 6.15}, "notes_on_the_results": {"notes": ["Band gap (PBE0): 6.15 eV, indirect, from the zone-boundary point k = (0, 0, 1.5) to the zone-boundary point k = (0.5, 0, 0.5). The least direct gap is 6.33 eV, at the zone-boundary point k = (0.5, 0, 0.5). r²SCAN's own gap is 4.19 eV, and its least direct gap is 4.35 eV. Here k is in the reciprocal axes of the conventional cell."]}, "run_times": {"this_calculation": ["PBE0 single point with band energies (13 atoms, 25 k-points, bands at 4 k-points): 10 s on 16 vCPUs (AMD EPYC)."]}}